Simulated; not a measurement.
{"formula": "Cs3LaCe2Te6", "space_group": "C2/m", "property": "magnetic ground state among collinear orders", "method": {"name": "r²SCAN+rVV10", "program": "dft", "known_error": "On compounds of Ce, Yb and the actinides in our tests, it told rightly whether a magnet has a net moment or is an antiferromagnet in 29 of 41, and gave moments to 30 of 43 that have no magnetic order. Its competing phases and elements may have used any of our builds. Put on one zero, their energies agreed within 0.13 meV per atom in nine of ten, but about one magnetic run in fifty ended in another state."}, "notes": ["The moments are spins alone, and a site's is that within a sphere whose radius is about 0.4 of its atom's shortest bond.", "The values with spin–orbit coupling rest on a further run, with no atom moved and the spins started along c. All the others leave it out. A small change in Ce's spin doesn't show that the coupling matters little.", "r²SCAN leaves the 4f electron of trivalent Ce at the Fermi level, which can make an insulator a metal. A partly filled 4f shell has several states in r²SCAN, and a calculation can end in one that is up to 0.1 eV per atom above the lowest.", "The moment on Ce is the spin alone, without the orbital moment, which opposes the spin and is usually larger."], "caution": "Some of these results are doubtful; see the notes after them.", "structure": {"cell": {"a": 8.144, "b": 14.105, "c": 9.256, "beta": 107.05}, "sites": [["Cs", "2a", 0, 0, 0], ["Cs", "4g", 0, 0.3341, 0], ["La", "2d", 0, 0.5, 0.5], ["Ce", "4h", 0, 0.1667, 0.5], ["Te", "4i", 0.2301, 0, 0.6972], ["Te", "8j", 0.2337, 0.3322, 0.6975]], "relaxed_in": "r²SCAN+rVV10", "starting_structure": "a calculated one from the Alexandria database"}, "values": {"magnetic_order": "antiferromagnetic", "kind_of_order_is_decided_in_this_method": true, "net_moment_μB_per_formula_unit": 0.0, "site_moments_μB": {"Ce": [1.05, -1.05]}, "with_spin_orbit": {"sizes_of_spin_moments_μB": {"Ce": 1.04}}, "without_it_on_the_same_k_points": {"sizes_of_spin_moments_μB": {"Ce": 1.05}}, "list_of_orders": [{"order": "the ground state's order (spins opposed in all of the Ce–Ce pairs at 4.70 Å and none at 9.26 Å)", "energy_meV_per_magnetic_atom": -0.9}, {"order": "spins opposed in all of the Ce–Ce pairs at 4.70 Å and all at 9.26 Å", "energy_meV_per_magnetic_atom": -0.9}, {"order": "spins opposed in 2/3 of the Ce–Ce pairs at 4.70 Å and all at 9.26 Å", "energy_meV_per_magnetic_atom": -0.5}, {"order": "spins opposed in 2/3 of the Ce–Ce pairs at 4.70 Å and none at 9.26 Å", "energy_meV_per_magnetic_atom": -0.5}, {"order": "parallel spins", "energy_meV_per_magnetic_atom": 0}]}, "ground_state": {"method": "r²SCAN+rVV10", "program": "dft", "energy_above_hull_meV_per_atom": 0}, "notes_on_the_results": {"notes": ["By their coarse meshes of k-points, the list's energies can be several meV off.", "The lowest orders that were compared lie within 1 meV per magnetic atom of each other, so in this method the crystal would order only below about 10 K, if at all, unless other pairs of spins couple more strongly.", "Spins are opposed in all of the Ce–Ce pairs at 4.70 Å. The spins form alternating (010) layers, 2.4 to 4.7 Å apart.", "This is the lowest state found from 13 collinear starts. The list's distances and energies, per Ce, are from rougher runs with fewer k-points, on the structure relaxed from parallel spins. With the full k-points, and relaxed only where that promised a gain, this state lies 0.9 meV per Ce below parallel spins. Relaxing this order promised next to no gain, so its structure is the one to which the parallel start relaxed. The list leaves out further states, from −0.3 up.", "Beside the open 4f shell of trivalent Ce, the gap in r²SCAN+rVV10 usually opens at the 4f levels, and one of this size was typically a third of HSE06's in our tests."]}}